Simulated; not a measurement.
{"formula": "C5H6AgNO3", "space_group": "P2_1", "property": "band gap", "method": {"name": "HSE06, without phonons or spin–orbit coupling, but for the values that name the coupling", "program": "dft", "known_error": "In our tests on crystals other than halides to which it gave 4 to 6 eV, HSE06 missed 14 measured band gaps by 0.4 eV on average, nearly always too narrow, and 28 edges of absorption by as much, either way."}, "notes": ["HSE06's band edges were sought on its k-mesh, at points where the ground state's bands lie at or near their edges, and where its own levels pointed to a narrower gap. So a place that symmetry doesn't fix is usually taken from those bands, and is only rough.", "Coordinates of k are in the reciprocal axes of the conventional cell."], "caution": "The crystal's structure or ground state is in some doubt; see the notes after the results.", "values": {"band_gap_eV": 4.87, "gap_type": "indirect", "valence_top_at": "zone-boundary point k = (0, 0, 0.5)", "conduction_bottom_at": "Γ", "least_direct_gap_eV": 4.92, "least_direct_gap_at": "near k = (0.03, 0.06, 0.11)", "band_gap_with_spin_orbit_eV": 4.84}, "structure": {"cell": {"a": 4.916, "b": 13.212, "c": 9.231, "beta": 91.14}, "sites": [["Ag", "2a", 0.0197, 0, 0.2764], ["Ag", "2a", 0.4346, 0.5492, 0.895], ["C", "2a", 0.0064, 0.21, 0.1273], ["C", "2a", 0.0596, 0.9734, 0.8824], ["C", "2a", 0.1389, 0.3125, 0.1004], ["C", "2a", 0.1603, 0.4725, 0.2336], ["C", "2a", 0.257, 0.3624, 0.2399], ["C", "2a", 0.3211, 0.7613, 0.4638], ["C", "2a", 0.4067, 0.1095, 0.5377], ["C", "2a", 0.375, 0.6629, 0.5458], ["C", "2a", 0.4406, 0.7422, 0.3116], ["C", "2a", 0.4205, 0.3383, 0.7399], ["O", "2a", 0.1446, 0.1513, 0.2073], ["O", "2a", 0.1829, 0.355, 0.696], ["O", "2a", 0.2186, 0.045, 0.908], ["O", "2a", 0.2219, 0.6932, 0.9311], ["O", "2a", 0.2857, 0.0309, 0.5021], ["O", "2a", 0.4358, 0.8966, 0.1805], ["N", "2a", 0.0547, 0.8862, 0.9549], ["N", "2a", 0.3713, 0.1594, 0.6631], ["H", "2a", 0.0791, 0.5001, 0.3355], ["H", "2a", 0.1859, 0.8713, 0.0395], ["H", "2a", 0.1072, 0.7811, 0.4536], ["H", "2a", 0.3208, 0.5243, 0.1997], ["H", "2a", 0.3008, 0.299, 0.0225], ["H", "2a", 0.1961, 0.613, 0.5438], ["H", "2a", 0.2728, 0.126, 0.7473], ["H", "2a", 0.1769, 0.3241, 0.3348], ["H", "2a", 0.2814, 0.7213, 0.2323], ["H", "2a", 0.429, 0.8244, 0.515], ["H", "2a", 0.4777, 0.3554, 0.2448], ["H", "2a", 0.4391, 0.673, 0.6587]], "relaxed_in": "r²SCAN+rVV10", "starting_structure": "a measured one from the Crystallography Open Database"}, "ground_state": {"method": "r²SCAN+rVV10", "program": "dft", "energy_above_hull_meV_per_atom": 190, "band_gap_eV": 3.58, "magnetic_order": "none"}, "notes_on_the_results": {"notes": ["The gap with spin–orbit coupling is HSE06's, less the 0.03 eV that the coupling takes from the gap in r²SCAN on this structure.", "The remaining notes are on the crystal's structure and ground state.", "Its volume ends 7% smaller than in the measured structure from which it began."]}, "run_times": {"this_property": ["HSE06 single point with band energies (64 atoms, 8 k-points, bands at 5 k-points): 68 s on 16 vCPUs (AMD EPYC).", "r²SCAN single point, 2 runs (64 atoms): 15 s (16 k-points) and 29 s (60 k-points) on 16 vCPUs (AMD EPYC).", "r²SCAN single point with band energies, 2 runs (64 atoms, 16 k-points): 31 s (bands at 29 k-points) and 85 s (bands at 75 k-points) on 16 vCPUs (AMD EPYC).", "r²SCAN+SOC single point with band energies (64 atoms, 16 k-points, with a search for the band edges over many further k-points): 3.6 min on 16 vCPUs (AMD EPYC).", "Together these used 2.0 vCPU-hours.", "Of these, the runs added for a study of the band edges with spin–orbit coupling (methods run: r²SCAN, r²SCAN+SOC) used 1.7 vCPU-hours.", "A calculation may also rest on runs that weren't added for it."]}}